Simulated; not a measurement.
{"formula": "CoRuIr6", "space_group": "P4/mmm", "property": "magnetic moments under pressure", "method": {"name": "r²SCAN, from cells of slightly less and more volume with the shape and atoms relaxed, at 0 K", "program": "dft", "known_error": "In our tests of r²SCAN on three strongly magnetic metals, the net moment's fall with pressure was within 12% of the measured one in two of them, but three times too small in YFe₂, and in 29 crystals whose d ln m/d ln V was 1 or more, another meta-GGA found no magnetic order in half, and typically differed by a factor of two in the rest."}, "notes": ["The values leave out spin–orbit coupling.", "The remaining notes are on the crystal's structure and ground state.", "r²SCAN puts the magnetic metals Cr, Fe and Co too low in energy beside many of their compounds, so one that has been made can seem unstable, most of all where that element is among its competing phases.", "r²SCAN can give a metal moments that are too large, or that the real one lacks, and can choose the wrong order."], "values": {"log_moment_slope_with_log_volume": 1.22, "hydrostatic_bulk_modulus_GPa": 343}, "structure": {"cell": {"a": 3.808, "c": 7.604}, "sites": [["Co", "1a", 0, 0, 0], ["Ru", "1b", 0, 0, 0.5], ["Ir", "1c", 0.5, 0.5, 0], ["Ir", "1d", 0.5, 0.5, 0.5], ["Ir", "4i", 0, 0.5, 0.2495]], "relaxed_in": "r²SCAN", "starting_structure": "a calculated one from the Alexandria database"}, "ground_state": {"method": "r²SCAN", "program": "dft", "energy_above_hull_meV_per_atom": 9, "magnetic_order": "antiferromagnetic"}, "notes_on_the_results": {"notes": ["With 2% less and more volume (steps of 0.02 in ln V), and the shape and atoms relaxed, in the same magnetic order, the pressure changes by +7.19 and −6.51 GPa, which is a bulk modulus of 343 GPa. Each 1% of volume changes a by 0.33% and c by 0.34%.", "The integral of the spin density's size, which is 0.34 μB per atom, changes by −2.51% when squeezed and by +2.35% when stretched, so d ln m/d ln V is 1.22."]}, "run_times": {"this_property": ["r²SCAN relaxation in a fixed cell, 6 runs (16 atoms, 400 k-points, spin-polarised): from 38 s (1 step) to 1.8 min (3 steps) on 16 vCPUs (AMD EPYC), summing to 6.2 min."]}}